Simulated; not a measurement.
{"formula": "CaAl2SiO6", "space_group": "Cc", "property": "point defect", "of": {"defect": "N on O's site", "site": ["O", "4a", 0.3973, 0.0898, 0.634]}, "method": {"name": "HSE06 supercell at one k-point, with the atoms held where r²SCAN left them after a search in PBEsol, and corrected for its size", "program": "VASP 6.6.1, with our DFT code for the band gap and the permittivities, and pydefect 0.10.1 for the correction"}, "notes": ["Only the nearest neighbours are listed, so longer bonds may be left out.", "The remaining notes are on the crystal's structure and ground state.", "The gap in r²SCAN is typically 20 to 30% too narrow, by our tests."], "caution": "Some of these results are doubtful; see the notes after them.", "values": {"host_band_gap_eV": 6.64, "stable_charges": [2, 1, -1], "further_charges_may_be_stable": true, "transition_levels": [{"charges": "+2/+1", "above_valence_band_eV": 0.88, "below_conduction_band_eV": 5.76}, {"charges": "+1/-1", "above_valence_band_eV": 2.06, "below_conduction_band_eV": 4.58}]}, "structure": {"cell": {"a": 9.631, "b": 8.631, "c": 5.268, "beta": 105.91}, "sites": [["Ca", "4a", 0, 0.1866, 0], ["Al", "4a", 0.0081, 0.4107, 0.5208], ["Al", "4a", 0.2972, 0.402, 0.9695], ["Si", "4a", 0.2223, 0.0963, 0.5418], ["O", "4a", 0.1065, 0.4266, 0.8833], ["O", "4a", 0.1402, 0.2576, 0.4626], ["O", "4a", 0.1626, 0.0111, 0.7714], ["O", "4a", 0.3737, 0.4742, 0.7329], ["O", "4a", 0.3719, 0.2226, 0.0802], ["O", "4a", 0.3973, 0.0898, 0.634]], "relaxed_in": "r²SCAN", "starting_structure": "a calculated one from the Materials Project"}, "ground_state": {"method": "r²SCAN", "program": "our DFT code", "energy_above_hull_meV_per_atom": 56, "magnetic_order": "none"}, "notes_on_the_results": {"notes": ["Charges from +3 to −1 were calculated, in a supercell of 80 atoms whose images lie 9.6 Å apart. There, at one mean-value k-point, away from Γ, VASP relaxed 17 defect structures with PBEsol, and then, with r²SCAN, the best at each charge that the defect held. A relaxation stops, often at its first step in the second functional, once it is predicted to gain under 4 meV more in the first or 8 meV in the second, and that gain is counted. One that runs out of steps may have up to 50 meV left. The size correction (after Kumagai and Oba) uses a static permittivity of 8.5 to 9.5 by axis. Of three sites it is on the one that is lowest at a charge of −1, by 0.85 and 1.27 eV in PBEsol. Its other charges were started only there, and on another site its levels may differ. Of the six sites that O has, only three were calculated.", "VASP then ran HSE06 on four of the defect's structures and on the perfect cell, with the atoms held. Those are the states that were stable in r²SCAN or might become so, and the hybrid hasn't tested any other charge. The valence-band top is the perfect cell's highest level, moved by r²SCAN's step from its k-point to the true top, and the gap of 6.6 eV is HSE06's by our DFT code.", "As the Fermi level rises through the gap, the defect's charge goes from +2 to +1, then −1. (+2/+1) lies 0.88 eV above the valence-band top and 5.76 eV below the conduction-band bottom. (+1/−1) lies 2.06 eV above the valence-band top and 4.58 eV below the conduction-band bottom. It takes more than one electron at once, but there the charge 0 lies 0.00 eV higher, so near that a negative U isn't shown.", "Counting from the valence-band top, the study from r²SCAN's energies, in the same gap, has (+2/+1) at 0.91 eV; (+1/0) at 1.79 eV; (0/−1) at 2.21 eV.", "At a charge of −1, it has 1 Si at 1.63 Å, 2 Al at 1.93 Å and 1 Ca at 2.30 Å, where O had 1 Si at 1.62 Å, 2 Al at 2.02 to 2.06 Å and 1 Ca at 2.36 Å. At a charge of +1, it has 1 O at 1.57 Å, 1 Si at 1.70 Å, 1 Al at 1.90 Å and 1 Ca at 2.37 Å, where O had 1 Si at 1.62 Å, 2 Al at 2.02 to 2.06 Å and 1 Ca at 2.36 Å (of which 1 Al is now 2.95 Å away), and lies 0.7 Å off the site. At a charge of +2, with one unpaired electron and 90% of the atoms' spin on one N and one O, it has 1 O at 1.38 Å, 1 Si at 1.78 Å and 1 Al at 1.95 Å, where O had 1 Si at 1.62 Å, 2 Al at 2.02 to 2.06 Å and 1 Ca at 2.36 Å (of which 1 Ca is now 2.62 Å away and 1 Al is now 3.12 Å away), and lies 0.8 Å off the site.", "At a charge of +2, HSE06 leaves a force of 0.8 eV/Å, net of any in the perfect cell, on an atom, so that state might gain up to some tenths of an eV by relaxing.", "In the study in r²SCAN, the last hole at a charge of +2 is bound hardly more deeply, if at all, than one that traps itself in the perfect crystal, which gains 1.09 eV with its self-interaction avoided. So it may belong or pass to the host, and that charge may not be stable. HSE06 often makes so wide a gap too narrow, by a few tenths of an eV or, in the widest, by over 2 eV, so levels may lie further from one edge or both than is given, and one just inside the true gap may be missed.", "The remaining notes are on the crystal's structure and ground state.", "Another structure of this formula, one from the Materials Project in space group C2, lies 36 meV per atom below the crystal."], "on_the_method": {"known_error": "Only two deep acceptors' levels were checked, which were 0.06 and 0.13 eV deeper than measured."}}, "run_times": {"this_property": ["Our DFT code, r²SCAN single point (20 atoms, 45 k-points): 17 s on 4 vCPUs (Intel Xeon).", "Our DFT code, HSE06 single point with band energies (20 atoms, 30 k-points, bands at 1 k-point): 30 s on 16 vCPUs (AMD EPYC).", "Our DFT code, r²SCAN single point with band energies (20 atoms, 90 k-points, bands at 4 k-points): 17 s on 4 vCPUs (Intel Xeon).", "Our DFT code, r²SCAN DFPT Γ-point phonons, permittivity and Born charges with their ground state (20 atoms, 45 k-points, further k-points of its own for the field's response): 30 s on 16 vCPUs (AMD EPYC).", "pydefect, finite-size charge corrections, 21 runs: 1 to 3 s each on 4 vCPUs, summing to 46 s.", "Its runs, timed or not, include those on the perfect crystal, and the semilocal search for the defect's structures."]}}